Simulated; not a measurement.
{"formula": "Bi2P4O13", "space_group": "C2/c", "property": "refractive index and optical absorption", "method": {"name": "r²SCAN by independent particles, moved to HSE06's gap, without excitons, local fields, phonons or spin–orbit coupling", "program": "dft", "known_error": "In our tests on 54 crystals with direct gaps over 1.2 eV, it missed the refractive index measured below the gap by 3% on average, while Abbe numbers were about a quarter too high, and absorption near the edge was often only half the measured."}, "notes": ["If p, d or f levels of Bi form a band edge, spin–orbit coupling mixes them, which can brighten a weak or forbidden transition, though not one that parity forbids, and can shrink the spread between polarisations.", "The onsets share the error of HSE06's gap. In our tests on 56 compounds of Tl, Pb or Bi, HSE06 without spin–orbit coupling missed the measured gap by 0.5 eV on average, and was usually too wide.", "The remaining notes are on the crystal's structure and ground state.", "With spin–orbit coupling a gap in r²SCAN is usually too narrow, so it needn't be nearer the real one than the gap without."], "caution": "Some of these results are doubtful; see the notes after them.", "values": {"refractive_index_at_long_wavelengths": 1.74, "electronic_permittivity": 3.04, "refractive_index_at_589_nm": 1.77, "refractive_index_at_589_nm_by_polarisation": {"at 30° from a": 1.74, "at 13° from c": 1.78, "along b": 1.78}, "birefringence_at_long_wavelengths": 0.043, "birefringence_at_589_nm": 0.046, "abbe_number": 47, "onset_of_direct_absorption_at_1_per_μm_eV": 6.42, "onset_above_band_gap_eV": 0.09, "onset_of_direct_absorption_at_10_per_μm_eV": 6.52, "direct_absorption_at_589_nm_per_μm": 0, "efficiency_of_an_ideal_solar_cell_0.5_μm_thick_by_direct_absorption_percent": 0.0}, "structure": {"cell": {"a": 12.035, "b": 6.906, "c": 13.291, "beta": 106.4}, "sites": [["Bi", "8f", 0.1963, -0.0003, 0.0597], ["P", "8f", 0.0105, 0.3569, 0.3632], ["P", "8f", 0.2303, 0.4942, 0.1592], ["O", "4e", 0, 0.267, 0.25], ["O", "8f", 0.0018, 0.1941, 0.4343], ["O", "8f", 0.0966, 0.4994, 0.1569], ["O", "8f", 0.112, 0.4926, 0.3935], ["O", "8f", 0.1999, 0.0061, 0.7272], ["O", "8f", 0.2476, 0.1802, 0.9025], ["O", "8f", 0.249, 0.3276, 0.5988]], "relaxed_in": "r²SCAN", "starting_structure": "a measured one from the Crystallography Open Database"}, "ground_state": {"method": "r²SCAN", "program": "dft", "energy_above_hull_meV_per_atom": 0, "magnetic_order": "none"}, "notes_on_the_results": {"notes": ["Every transition is moved up by 0.96 eV, which makes the least direct gap 6.37 eV, as in HSE06. The band gap in HSE06 is 6.33 eV, and without phonons nothing is absorbed between the two.", "The transition across r²SCAN's least direct gap, at Γ, is forbidden or nearly so: its Kane energy 2|p|²/m is under 0.01 eV. The first transition at that point whose mean Kane energy is 1 eV or more lies 0.66 eV higher.", "Some polarisation reaches 1 per μm at 6.39 eV, and at 6.51 eV all of them do, a spread of 0.12 eV. The first polarisation lies nearly perpendicular to the ab plane and the last nearly perpendicular to the bc plane, 75° apart.", "Up to 13 eV, the mean ε₂, smoothed, has peaks of 3.3 at 7.3 eV, 4.0 at 8.2 eV and 2.9 at 11.5 eV.", "Spin–orbit coupling, which is left out, narrows the least direct gap by 1.03 eV, and may move the onsets by as much.", "The remaining notes are on the crystal's structure and ground state.", "Without spin–orbit coupling, a wide gap in r²SCAN of an oxide of Bi is typically within about 10% of the measured edge of absorption."]}, "run_times": {"this_property": ["HSE06 single point with band energies (38 atoms, 15 k-points, bands at 5 k-points): 53 s on 16 vCPUs (AMD EPYC).", "r²SCAN single point with independent-particle optics, 2 runs (38 atoms, 32 k-points): 20 s (1 k-point for the optics, 72 empty bands) and 7.0 min (113 empty bands) on 16 vCPUs (AMD EPYC).", "Together these used 2.2 vCPU-hours."]}}